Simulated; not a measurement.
{"formula": "KTl2Sc3F12", "space_group": "R-3m", "property": "orbital make-up of the electronic states", "method": {"name": "r²SCAN, with Löwdin's projections of the states", "program": "our DFT code", "known_error": "In our tests on 61 crystals, our DFT code and VASP agreed within 0.05 eV on a centre and 1 point on a share nine times in ten, but another choice of orbitals often changes a share by 10 to 60% of itself, and typically moves a centre by 0.1 eV, or by 0.3 for an early metal's d and 0.7 for a metal's p."}, "notes": ["Our DFT code projects the states on free atoms' orbitals, made orthogonal by Löwdin's method, and our own script averages over energy, so counts and shares are approximate.", "A shell's centre is the mean energy of the middle 80% of its filled states, over all its element's atoms, and its marks are the means around their 10% and 90% points. Its count includes its share of the bonds, so a formally empty shell has one too.", "What a shell has below the lowest energy that is counted, as in the 2s bands of N, O and F, is left out, so its count can be short.", "Energies are from the valence-band top, and states are counted down to −12 eV, or −17 for K 3p and Tl 6s. A shell may have gaps between its marks, so its centre is a mean and needn't be a level. Weight in a distant band can pull a mark far out, and the centre too.", "The shares of the highest filled and the lowest empty state are means over any states that are degenerate with them. Those within 0.3 eV can differ, since a flatter band nearby can outweigh that state.", "The rest of the states lies in shells that aren't named, such as most elements' outer s, or in no orbital, as between the atoms. Most metals' empty p shells aren't projected on, so their neighbours' counts and shares take in part of that weight.", "The d shell of Sc is wide enough to take in part of the neighbours' states, so its weight in the filled states can be too high.", "These states are calculated without spin–orbit coupling, which would split Tl 6p.", "The remaining notes are on the crystal's structure and ground state.", "The gap of a halide in r²SCAN is typically 25 to 35% too narrow, by our tests."], "values": {"filled_shells": {"K 3p": {"electrons_per_atom": 6.0, "centre_eV": -10.51, "lower_mark_eV": -10.6, "upper_mark_eV": -10.5}, "Tl 6s": {"electrons_per_atom": 1.9, "centre_eV": -1.4, "lower_mark_eV": -4.0, "upper_mark_eV": -0.1}, "Tl 6p": {"electrons_per_atom": 0.4, "centre_eV": -2.16, "lower_mark_eV": -3.8, "upper_mark_eV": -0.2}, "Sc 3d": {"electrons_per_atom": 1.0, "centre_eV": -3.54, "lower_mark_eV": -4.5, "upper_mark_eV": -2.0}, "F 2p": {"electrons_per_atom": 5.6, "centre_eV": -2.7, "lower_mark_eV": -4.1, "upper_mark_eV": -1.6}}, "shares_within_0.3_eV_of_the_valence_band_top_percent": {"Tl 6s": 60, "F 2p": 33, "Tl 6p": 4, "Sc 3d": 1, "the rest": 2}, "shares_within_0.3_eV_of_the_conduction_band_bottom_percent": {"Sc 3d": 86, "Tl 6p": 7, "F 2p": 5, "the rest": 3}, "shares_of_the_highest_filled_state_percent": {"Tl 6s": 62, "F 2p": 33, "Tl 6p": 4, "the rest": 1}, "shares_of_the_lowest_empty_state_percent": {"Sc 3d": 95, "F 2p": 3, "Tl 6p": 1, "the rest": 1}}, "structure": {"cell": {"a": 7.781, "c": 17.858}, "sites": [["K", "3a", 0, 0, 0], ["Tl", "6c", 0, 0, 0.3704], ["Sc", "9d", 0.5, 0, 0.5], ["F", "18h", 0.1214, 0.8786, 0.1487], ["F", "18h", 0.1414, 0.8586, 0.7246]], "relaxed_in": "r²SCAN", "starting_structure": "a calculated one from the Alexandria database"}, "ground_state": {"method": "r²SCAN", "program": "our DFT code", "energy_above_hull_meV_per_atom": 16, "magnetic_order": "none"}, "notes_on_the_results": {"notes": ["The highest energy at which K 3p holds most of the states is −10.44 eV, and the next band begins 2.10 eV above that."]}, "run_times": {"this_property": ["Our DFT code, r²SCAN single point with density of states (18 atoms, 4×4×4 k-mesh, 9×9×9 k-mesh for the density of states): 9 s on 16 vCPUs (AMD EPYC)."]}}